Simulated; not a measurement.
{"formula": "Sr2GdCu2NbO8", "space_group": "I4/mcm", "property": "magnetic ordering temperature, exchange couplings and magnons", "method": {"name": "r²SCAN linear response, with a classical Monte Carlo", "program": "The DFT code and UppASD 6.0.2"}, "notes": ["These values belong to the calculated collinear order, which may well not be the real one, and another order would have others.", "The spins are turned slightly, with all the electrons free to relax, and the energy is mapped on E = −Σ J e·e over pairs of unit vectors, so a positive J favours parallel spins.", "The response leaves out the U with which the crystal was relaxed.", "The model leaves out anisotropy, which can hold a collinear order against a small gain.", "The Curie–Weiss temperature is much rougher than an ordering temperature, and can have the wrong sign where couplings compete.", "A coupling's neighbours are the number of such pairs that an atom of its first site has, on average.", "The remaining notes are on the crystal's structure and ground state.", "In our tests on ten oxides and oxychlorides of divalent Cu, the gap in r²SCAN with a U missed measured ones by 0.4 eV on average, and was from 1.0 too narrow to 0.4 too wide.", "r²SCAN+U can choose the wrong magnetic order, or give one to a crystal that really has none."], "caution": "Some of these results are doubtful; see the notes after them.", "values": {"neel_temperature_K": 254, "mean_field_temperature_K": 428, "curie_weiss_temperature_K": -14, "model_keeps_the_order": false, "magnon_bandwidth_meV": null, "mean_spins_with_what_they_induce_μB": {"Gd": 6.99, "Cu": 0.65}, "chief_couplings": [{"pair": "Gd–Cu", "distance_Å": 3.19, "neighbours": 8, "spins": "half opposed", "J_meV": -0.7}, {"pair": "Cu–Cu", "distance_Å": 3.3, "neighbours": 1, "spins": "opposed", "J_meV": -2.8}, {"pair": "Cu–Cu", "distance_Å": 3.87, "neighbours": 4, "spins": "opposed", "J_meV": -21.0}, {"pair": "Cu–Cu", "distance_Å": 5.47, "neighbours": 4, "spins": "parallel", "J_meV": 5.5}, {"pair": "Cu–Cu", "distance_Å": 7.73, "neighbours": 4, "spins": "parallel", "J_meV": -3.3}, {"pair": "Cu–Cu", "distance_Å": 8.65, "neighbours": 8, "spins": "opposed", "J_meV": -1.2}, {"pair": "Cu–Cu", "distance_Å": 9.2, "neighbours": 4, "spins": "opposed", "J_meV": 0.02}, {"pair": "Cu–Cu", "distance_Å": 10.94, "neighbours": 4, "spins": "parallel", "J_meV": 1.2}, {"pair": "Gd–Gd", "distance_Å": 3.87, "neighbours": 4, "spins": "opposed", "J_meV": -0.32}]}, "structure": {"cell": {"a": 5.468, "c": 23.3}, "sites": [["Sr", "8g", 0, 0.5, 0.1001], ["Gd", "4b", 0, 0.5, 0.25], ["Cu", "8f", 0, 0, 0.1792], ["Nb", "4c", 0, 0, 0], ["O", "8f", 0, 0, 0.0837], ["O", "8h", 0.1837, 0.6837, 0], ["O", "16l", 0.2434, 0.7434, 0.3135]], "relaxed_in": "r²SCAN+U (U = 3 eV on Cu)", "starting_structure": "a calculated one from the Open Quantum Materials Database"}, "ground_state": {"method": "r²SCAN+U", "program": "dft", "energy_above_hull_meV_per_atom": 5, "magnetic_order": "antiferromagnetic"}, "notes_on_the_results": {"notes": ["In this calculation it is an insulator.", "All of one atom's couplings add up to: Gd +1.35, Cu +111 meV. In such a sum each counts as positive where it favours this order. The model fades them out between 7 and 14 Å, and each sum is of the faded ones, though the chief couplings are given whole. In the model, parallel spins lie 67 meV per spin above this order, with the structure held.", "Cooled in UppASD, the model ends in a spiral or canted state, 0.04 meV per spin below this order. That gain is 0.1% of the cooled state's energy. In that state the Gd–Cu pairs at 3.19 Å that are opposed in this order have a mean cosine of 0.00, and the Gd–Cu pairs at 3.19 Å that are parallel in this order have a mean cosine of 0.00.", "In a classical Monte Carlo (UppASD) the cooled state orders at 254 K, against 428 K in mean field. That state isn't the collinear order that was calculated, but is nearly level with it and has no net moment either, so its temperatures are taken for the crystal's. In one direction its order has next to no stiffness, since its layers or chains are hardly coupled or since couplings cancel, and a lone layer or chain of such spins never quite orders. So the Monte Carlo's figure is only an estimate: the temperature at which the order spreads across the finite sample that was simulated, or across one of its layers. Whether and where the real crystal orders would depend on its anisotropy and on quantum fluctuations, which are left out.", "The response is on a k-mesh of 72 points, with a smearing of 0.05 eV.", "With the same couplings, quantum spins that all had one S would have mean-field and Curie–Weiss temperatures (S + 1)/S times as large as these classical ones. But the model's moments differ in size, and if the real spins do too, no such factor holds.", "On Cu, r²SCAN's magnons are probably too high, as Sr₂CuO₂Cl₂'s are by nearly half."]}, "run_times": {"this_property": ["r²SCAN single point (28 atoms, 75 k-points, spin-polarised, light settings): 37 s on 16 vCPUs (AMD EPYC).", "r²SCAN single point with exchange couplings (28 atoms, 72 k-points, spin-polarised): 13 min on 8 vCPUs (Intel Xeon).", "UppASD, classical Heisenberg Monte Carlo temperature scan with the model's ground state and spin waves (6 spins and 590 couplings per cell, supercells of some thousands of spins): 9.6 min on 2 vCPUs (AMD EPYC).", "Together these used 2.2 vCPU-hours."]}}